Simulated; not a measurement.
{"material": "amorphous Ge₃₅Si₂₆Se₃₉", "nominal_atomic_percent": {"Ge": 35.0, "Se": 39.0, "Si": 26.0}, "how_its_cells_were_made": "A learned potential (a NEP) cooled 6 melts of about 100 atoms (starting temperature 1200 K) at 0.7 K/ps, under 0.3 GPa, and another, PET-MAD, annealed them. VASP, in r²SCAN+rVV10 without spin, then relaxed each glass's atoms and volume at 0 K. The melts were cooled under a load, which was chosen to bring six trial glasses near their measured densities. So fast a quench leaves more disorder than a real glass has, and the composition may really crystallise or unmix.", "cell": "Number 4 of 6. One cell's values scatter about the glass's.", "atoms_in_the_cell": {"Ge": 35, "Se": 39, "Si": 26}, "structure": {"method": "A learned potential's quench, last relaxed in r²SCAN+rVV10 by our DFT code.", "cubic_cell_side_angstrom": 13.695, "positions_angstrom": {"Ge": [[5.04, 0.51, 4.16], [5.14, 11.82, 3.68], [6.76, 9.09, 11.09], [0.42, 5.5, 4.84], [2.73, 12.63, 6.56], [4.11, 6.41, 4.37], [2.29, 2.87, 2.98], [13.27, 0.51, 5.14], [2.7, 0.56, 3.44], [1.27, 12.55, 4.56], [4.5, 4.29, 10.56], [10.89, 7.9, 5.09], [3.69, 2.81, 6.88], [3.86, 10.61, 5.42], [9.76, 2.21, 11.38], [11.54, 12.36, 0.26], [13.15, 9.37, 1.94], [5.61, 3.6, 8.41], [12.49, 0.78, 2.82], [11.7, 5.86, 3.79], [8.56, 0.98, 4.06], [5.31, 6.78, 6.5], [11.63, 0.79, 12.52], [1.67, 3.51, 12.83], [5.35, 9.3, 6.84], [3.1, 7.09, 13.69], [13.61, 12.42, 1.71], [6.56, 2.18, 3.11], [13.07, 2.76, 13.48], [3.04, 8.65, 4.12], [1.94, 8.47, 1.88], [1.05, 7.91, 5.33], [10.62, 4.15, 2.33], [7.18, 5.35, 7.46], [2.74, 4.36, 4.97]], "Se": [[8.49, 4.95, 1.66], [0.99, 3.74, 9.32], [0.7, 9.49, 7.48], [11.98, 6.64, 13.53], [13.46, 2.63, 6.27], [0.86, 11.06, 10.91], [4.19, 11.48, 1.47], [5.97, 8.33, 1.69], [7.5, 10.4, 6.4], [4.47, 10.2, 8.98], [7.97, 7.28, 4.73], [9.7, 4.43, 12.24], [13.57, 2.92, 2.26], [8.91, 1.2, 0.86], [6.57, 6.99, 9.67], [9.89, 1.3, 6.18], [1.56, 5.92, 12.26], [4.16, 8.96, 12.4], [9.63, 12.94, 9.43], [13.06, 9.36, 4.46], [9.83, 8.99, 2.0], [13.14, 0.8, 10.65], [10.45, 2.96, 9.19], [6.85, 3.86, 5.08], [7.77, 11.42, 0.03], [11.24, 10.39, 12.58], [1.25, 6.07, 2.42], [11.72, 6.65, 7.1], [5.97, 4.62, 12.49], [7.39, 1.48, 11.2], [3.2, 0.66, 10.24], [10.88, 11.63, 4.55], [8.46, 7.92, 12.41], [13.16, 7.64, 10.22], [6.09, 13.44, 7.93], [3.19, 6.44, 7.69], [1.34, 13.45, 13.62], [4.61, 1.4, 0.24], [10.71, 9.96, 8.17]], "Si": [[6.93, 1.63, 8.92], [1.5, 2.19, 7.71], [3.18, 13.54, 1.25], [11.4, 13.19, 6.16], [9.28, 9.69, 13.53], [9.18, 1.28, 8.41], [10.3, 1.8, 2.66], [1.17, 9.08, 9.78], [8.95, 12.37, 3.56], [3.43, 8.55, 10.24], [11.48, 12.14, 8.33], [3.33, 3.24, 0.85], [4.58, 5.2, 0.52], [5.47, 6.2, 2.45], [12.41, 8.44, 8.23], [7.76, 8.84, 3.03], [7.35, 5.43, 3.51], [4.51, 0.54, 6.43], [7.29, 10.84, 4.14], [1.73, 13.66, 8.51], [2.57, 2.84, 10.73], [9.32, 12.63, 1.24], [11.4, 4.46, 0.05], [4.29, 6.5, 9.7], [12.78, 6.96, 1.94], [13.55, 12.6, 9.5]]}}, "density": {"method": "The volume that VASP's r²SCAN+rVV10 gave after the learned potential's quench.", "known_error": "It was about 4% under the measured density in 32 chalcogenide glasses and films.", "g_per_cm3": 4.11}, "thermal_conductivity": {"method": "Calculated by the harmonic theory of Allen and Feldman, in r²SCAN+rVV10 without spin, by our plane-wave PAW DFT code. That relaxed the cell's atoms again at its volume, to 0.003 eV/Å, and found its force constants by perturbation theory, at 300 eV and Γ. They were interpolated to 4×4×4 wavevectors. The long-ranged forces of the Born charges are left out in this cell, where the filled and empty levels at that k-point, which may be a defect's, lie within 0.5 eV, and the levels there are smeared by 0.05 eV. A mode's diffusivity sums its couplings to the others by the heat flux, and we gave that sum's delta function a Gaussian's standard deviation of 0.53 meV, which is four spacings of the lower half of the modes. The modes have Bose–Einstein statistics, and the structure is frozen at every temperature. Anharmonicity, the long free paths of sound waves, any electrons' heat and a film's interfaces are left out.", "known_error": "It usually reads low, and it failed its check on changes. For about 35 chalcogenide glasses and films at room temperature, it gave a median of about 0.75 of the measured value, and 0.6 to 1.15 for eight in ten. Most bulk selenides read about 0.7, as did Ge₂Sb₂Te₅, the best-measured film, while one laboratory's films and two Te-rich glasses mostly read high. It followed the changes among bulk Ge–Ga–Se glasses, but among like tellurides it did worse than assuming none. Other temperatures are unchecked, and many such glasses soften or crystallise below 600 K.", "at_300_k_w_per_m_k": 0.215, "along_x_y_and_z_at_300_k_w_per_m_k": [0.207, 0.214, 0.224], "by_temperature_w_per_m_k": {"100 K": 0.185, "150 K": 0.202, "200 K": 0.209, "250 K": 0.213, "300 K": 0.215, "400 K": 0.217, "500 K": 0.219, "600 K": 0.219}}, "run_times": ["r²SCAN+rVV10 relaxation, perturbation theory and Allen–Feldman sums in our DFT code (100 atoms): 643 s on 16 vCPUs (AMD EPYC)."]}